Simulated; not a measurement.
{"formula": "CsHg2AuBr8", "space_group": "P-1", "property": "electric field gradients and quadrupole couplings", "method": {"name": "r²SCAN+rVV10", "program": "dft", "known_error": "These runs use's own PAW data, which differ from the ground state's."}, "notes": ["The gradients are for atoms at rest. Vzz is the tensor's principal value of largest size. A coupling is the size of eQVzz/h, for the isotope's tabulated quadrupole moment Q (Stone, IAEA, INDC(NDS)-0833, 2021). A site's number counts its element's sites in the structure's order.", "Spin–orbit coupling is left out, which can move the gradients at and beside Hg and Au. In our tests it moved some heavy elements' by next to nothing, and Bi's in Bi₂Se₃ by over half.", "We haven't compared a gradient at Hg with measurement, so the known error doesn't cover it.", "The remaining notes are on the crystal's structure and ground state.", "In our tests on compounds of Rh, Ir, Pd, Pt or Au with oxygen or a halogen, the gap in r²SCAN+rVV10 was typically 30 to 50% narrower than HSE06's, which may itself be too wide."], "caution": "Some of these results are doubtful; see the notes after them.", "structure": {"cell": {"a": 7.064, "b": 7.151, "c": 9.448, "alpha": 83.54, "beta": 75, "gamma": 64.19}, "sites": [["Cs", "1a", 0, 0, 0], ["Hg", "2i", 0.4451, 0.4918, 0.7138], ["Au", "1b", 0, 0, 0.5], ["Br", "2i", -0.0727, 0.7839, 0.7098], ["Br", "2i", 0.0556, 0.7278, 0.3361], ["Br", "2i", 0.3526, 0.3231, 0.9477], ["Br", "2i", 0.4913, 0.2442, 0.4657]], "relaxed_in": "r²SCAN+rVV10", "starting_structure": "a calculated one from the Alexandria database"}, "values": {"sites": {"Cs": {"Vzz_1e21_V_per_m2": -10.0, "asymmetry": 0.87, "isotope": "133Cs", "quadrupole_coupling_size_MHz": 0.832, "highest_NQR_line_MHz": 0.164}, "Hg": {"Vzz_1e21_V_per_m2": -45.2, "asymmetry": 0.05, "isotope": "201Hg", "quadrupole_coupling_size_MHz": 423, "highest_NQR_line_MHz": 211}, "Au": {"Vzz_1e21_V_per_m2": -5.74, "asymmetry": 0.22, "Vzz_axis": "at 89° to its shortest bond (to Br)", "isotope": "197Au", "quadrupole_coupling_size_MHz": 75.9, "highest_NQR_line_MHz": 38.3}, "Br1": {"Vzz_1e21_V_per_m2": 58.1, "asymmetry": 0.19, "isotope": "79Br", "quadrupole_coupling_size_MHz": 434, "highest_NQR_line_MHz": 218}, "Br2": {"Vzz_1e21_V_per_m2": 56.4, "asymmetry": 0.31, "isotope": "79Br", "quadrupole_coupling_size_MHz": 421, "highest_NQR_line_MHz": 214}, "Br3": {"Vzz_1e21_V_per_m2": 49.3, "asymmetry": 0.02, "isotope": "79Br", "quadrupole_coupling_size_MHz": 368, "highest_NQR_line_MHz": 184}, "Br4": {"Vzz_1e21_V_per_m2": 40.7, "asymmetry": 0.51, "isotope": "79Br", "quadrupole_coupling_size_MHz": 304, "highest_NQR_line_MHz": 158}}}, "ground_state": {"method": "r²SCAN+rVV10", "program": "dft", "energy_above_hull_meV_per_atom": 50, "magnetic_order": "none"}, "notes_on_the_results": {"notes": ["By Löwdin's projections in the DFT code, Au's d orbitals hold 9.36 electrons, and dxy + dx²−y² − (dxz + dyz)/2 − dz² is −0.52, with z along the axis of Vzz. These counts move charge from anions to cations, so they compare only between sites with like neighbours, and to about 0.03 electron. A positive imbalance makes Vzz more positive, but uneven p orbitals, which aren't counted, often outweigh it.", "The gradient at Au is less sure than the known error says. Those of linear gold(I) were 11 to 38% too small, and those of square-planar gold(III) up to 1.9 mm/s off, most of all where the measured one is near zero.", "Where the asymmetry is near 1, Vzz's sign and axis say little.", "The remaining notes are on the crystal's structure and ground state.", "The crystal's relaxation moved far from the starting structure.", "The crystal's strongest bonds, judged by their lengths, formed layers before its relaxation, and now form a three-dimensional network."]}, "run_times": {"this_property": ["r²SCAN+rVV10 single point with electric field gradients (12 atoms, 120 k-points): 47 s on 4 vCPUs (Intel Xeon).", "r²SCAN+rVV10 single point (12 atoms, 120 k-points): 26 s on 16 vCPUs (Intel Xeon).", "Together these used 10 vCPU-minutes."]}}